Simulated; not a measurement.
{"material": "amorphous Ge₆₁Al₃₃Ti₆ oxide", "family": "optical oxide films and glasses", "design": {"base": "Ge", "second": "Al", "second_percent": 33, "third": "Ti", "third_percent": 6, "fourth": null, "fourth_percent": 0}, "nominal_atomic_percent": {"Al": 11.64, "Ge": 21.52, "O": 64.73, "Ti": 2.12}, "method": "One cell of this glass, which learned potentials quenched from the melt and DFT then relaxed. One cell's values scatter about the glass's. Springs kept the hot anions from pairing. So fast a quench leaves more disorder than a real glass has, and the composition may really crystallise or unmix. VASP then calculated the cells in r²SCAN+rVV10 at one k-point, without spin. A cell counts as relaxed if no force is over 0.15 eV/Å. A learned potential proposes how the ions follow a strain or a field, and directions in which it slides are pinned. That can leave one cell's modulus a fifth too high. The moduli are Voigt's averages, an upper bound. Neighbours are counted within 1.32 times the cation's usual distance to its three nearest anions, and their means are over the cations. The mean bond length averages each kind of bond's median. The formation energy is from the elements' crystals and molecules, whose runs had their own cutoff and k-meshes, with no correction. The electrons' responses are plain r²SCAN's. The spectrum is of independent electrons on a finer mesh, with the empty bands raised by HSE06's shift. Tauc's line is fitted where α is 30,000 to 200,000 per cm, and no gap is given where it ends well below the cells' lowest transitions. The index is at 633 nm, from ε∞ in a finite field, with that spectrum's dispersion.", "check_against_measurements": {"summary": "Against measurements on dense films and bulk glasses of oxides and oxynitrides, this method's mean error, and its root-mean-square error in a change, were: density 1% low and 5% (45 cases); Young's modulus 18% low and 21% (29 cases); index 1% high and 3% (34 cases); dielectric constant κ 3% low and 37% (76 cases); Tauc gap 13% low and 23% (31 cases, and 1 with no value). Over amorphous materials of all sorts, they were 1% high and 2% for 50 bond lengths, and 1% high and 13% for 53 coordination numbers. No formation energy or thermal conductivity was compared.", "properties": {"density": {"bar": "met", "least_change_taken_as_resolved": "12%"}, "Young's modulus": {"bar": "missed, with an error in a change of 21% (23% among films), against a bar of 11% and 64% for predicting no change", "least_change_taken_as_resolved": "26%"}, "refractive index": {"bar": "missed, with an error in a change of 4.1% among films, against a bar of 3.5% and 19% for predicting no change", "least_change_taken_as_resolved": "7%"}, "dielectric constant κ": {"bar": "missed, with an error in a change of 37% (45% among films), against a bar of 15% and 90% for predicting no change", "least_change_taken_as_resolved": "57%"}, "Tauc gap": {"bar": "missed, with an error in a change of 23%, against a bar of 9% and 39% for predicting no change", "least_change_taken_as_resolved": "26%"}, "mean bond length": {"bar": "missed, with an error in a change of 2.7% among films, against a bar of 2% and 22% for predicting no change", "least_change_taken_as_resolved": "4%"}, "mean coordination number": {"bar": "missed, with an error in a change of 13% (15% among films), against a bar of 10% and 69% for predicting no change", "least_change_taken_as_resolved": "17%"}}}, "atoms_in_the_cell": {"Al": 12, "Ge": 22, "O": 66, "Ti": 2}, "density_g_per_cm3": 3.665, "youngs_modulus_gpa": 62.759, "mean_coordination": 4.194, "mean_bond_length_angstrom": 1.773, "formation_energy_ev_per_atom": -2.214, "static_dielectric_constant": 7.773, "refractive_index": 1.703, "tauc_gap_ev": 4.763, "bulk_modulus_gpa": 39.928, "shear_modulus_gpa": 25.346, "electronic_dielectric_constant": 2.834, "hse06_gap_between_levels_at_gamma_ev": 4.425, "failures": [], "structure_from_the_learned_potential": {"cubic_cell_side_angstrom": 11.199, "positions_angstrom": {"Al": [[4.104, 10.22, 2.191], [5.763, 5.537, 5.134], [9.048, 6.281, 9.793], [7.247, 7.684, 6.263], [7.823, 10.574, 5.093], [6.049, 5.927, 1.996], [3.554, 2.919, 10.358], [1.993, 0.224, 9.226], [4.154, 5.009, 7.933], [4.835, 3.038, 5.426], [10.229, 0.923, 8.223], [10.175, 3.609, 4.131]], "Ge": [[5.984, 5.145, 10.159], [9.354, 9.498, 9.674], [7.658, 2.787, 8.8], [0.862, 1.608, 0.998], [1.641, 9.723, 0.233], [9.452, 5.412, 1.668], [1.583, 1.21, 3.471], [3.186, 9.557, 6.888], [4.846, 1.201, 8.206], [6.776, 10.287, 8.011], [6.81, 8.043, 0.161], [7.259, 3.429, 3.284], [9.095, 10.42, 1.07], [0.806, 1.856, 5.932], [3.867, 2.288, 2.34], [8.594, 4.82, 6.732], [1.122, 7.771, 5.351], [6.737, 0.647, 2.275], [5.176, 8.789, 4.857], [9.971, 9.385, 6.571], [10.73, 8.337, 2.385], [5.081, 7.999, 8.812]], "O": [[1.858, 3.334, 10.417], [9.694, 9.76, 2.546], [0.596, 8.096, 3.719], [7.328, 6.624, 10.366], [7.655, 4.896, 2.21], [9.785, 7.861, 9.6], [0.363, 2.502, 4.306], [6.18, 2.358, 2.35], [10.064, 10.335, 8.158], [4.683, 4.622, 6.306], [8.229, 9.062, 0.27], [3.473, 1.445, 9.317], [8.196, 0.668, 1.307], [7.597, 3.427, 7.177], [4.222, 2.628, 0.714], [5.312, 5.64, 3.477], [4.663, 1.843, 6.644], [5.407, 8.562, 10.425], [1.828, 0.649, 5.104], [9.956, 4.37, 5.738], [2.433, 10.957, 7.546], [8.746, 2.717, 3.687], [1.953, 2.536, 2.174], [11.182, 4.361, 8.57], [8.88, 5.626, 8.209], [1.77, 0.463, 0.016], [4.516, 9.008, 3.336], [6.497, 7.579, 1.757], [9.523, 7.101, 2.139], [5.53, 10.938, 1.476], [6.386, 3.712, 4.777], [6.995, 0.301, 3.924], [2.712, 8.475, 5.544], [0.577, 1.37, 8.996], [7.461, 11.154, 6.723], [3.058, 9.419, 1.105], [4.672, 10.0, 6.027], [3.32, 0.573, 2.788], [5.276, 6.207, 8.747], [0.953, 6.107, 5.786], [10.525, 1.35, 6.591], [10.125, 10.62, 10.846], [6.351, 1.659, 9.009], [7.458, 5.919, 5.857], [7.78, 10.265, 9.404], [3.874, 2.875, 3.966], [6.469, 8.49, 7.788], [7.332, 4.047, 9.989], [5.129, 10.68, 8.462], [10.769, 2.495, 0.31], [0.444, 0.491, 2.329], [5.422, 7.24, 5.712], [4.596, 3.989, 9.369], [9.685, 5.315, 11.153], [8.835, 8.129, 6.829], [9.226, 2.073, 9.091], [5.292, 5.378, 0.505], [10.5, 4.595, 2.737], [1.648, 9.736, 9.721], [0.419, 8.648, 0.903], [0.382, 8.784, 6.57], [1.68, 3.177, 6.64], [9.542, 10.301, 5.19], [6.994, 8.975, 4.996], [3.553, 8.307, 8.128], [2.496, 5.402, 8.0]], "Ti": [[0.213, 3.076, 9.826], [1.066, 4.842, 7.146]]}}, "structure_relaxed_by_dft": {"cubic_cell_side_angstrom": 11.167, "positions_angstrom": {"Al": [[4.099, 10.181, 2.159], [5.741, 5.528, 5.133], [9.032, 6.263, 9.766], [7.237, 7.662, 6.242], [7.829, 10.542, 5.062], [6.019, 5.928, 1.998], [3.525, 2.925, 10.326], [1.975, 0.236, 9.21], [4.132, 5.01, 7.919], [4.793, 3.042, 5.416], [10.194, 0.921, 8.201], [10.156, 3.568, 4.12]], "Ge": [[5.966, 5.144, 10.133], [9.345, 9.467, 9.664], [7.623, 2.777, 8.779], [0.858, 1.611, 0.982], [1.61, 9.693, 0.224], [9.421, 5.378, 1.668], [1.592, 1.197, 3.451], [3.174, 9.551, 6.858], [4.81, 1.192, 8.184], [6.774, 10.284, 7.993], [6.801, 8.043, 0.17], [7.226, 3.419, 3.281], [9.092, 10.427, 1.073], [0.834, 1.82, 5.929], [3.875, 2.296, 2.332], [8.569, 4.794, 6.711], [1.134, 7.73, 5.342], [6.713, 0.633, 2.246], [5.165, 8.769, 4.839], [9.967, 9.347, 6.562], [10.668, 8.315, 2.393], [5.073, 8.002, 8.778]], "O": [[1.827, 3.322, 10.398], [9.631, 9.744, 2.568], [0.575, 8.083, 3.726], [7.316, 6.614, 10.341], [7.619, 4.881, 2.202], [9.788, 7.829, 9.561], [0.388, 2.478, 4.3], [6.125, 2.34, 2.359], [10.051, 10.303, 8.143], [4.652, 4.62, 6.295], [8.247, 9.042, 0.269], [3.445, 1.45, 9.297], [8.177, 0.706, 1.281], [7.557, 3.404, 7.148], [4.216, 2.624, 0.698], [5.293, 5.64, 3.48], [4.628, 1.835, 6.621], [5.397, 8.557, 10.398], [1.833, 0.602, 5.083], [9.933, 4.338, 5.721], [2.427, 10.957, 7.523], [8.712, 2.691, 3.678], [1.951, 2.53, 2.153], [11.125, 4.352, 8.532], [8.826, 5.605, 8.192], [1.771, 0.462, 0.003], [4.506, 8.974, 3.311], [6.485, 7.577, 1.767], [9.47, 7.064, 2.168], [5.536, 10.864, 1.431], [6.349, 3.701, 4.77], [6.981, 0.288, 3.896], [2.722, 8.45, 5.513], [0.567, 1.378, 8.975], [7.467, 11.131, 6.692], [3.031, 9.382, 1.094], [4.666, 9.994, 6.001], [3.341, 0.571, 2.769], [5.263, 6.203, 8.717], [0.947, 6.062, 5.752], [10.497, 1.349, 6.57], [10.126, 10.619, 10.817], [6.334, 1.624, 8.976], [7.436, 5.898, 5.836], [7.775, 10.256, 9.389], [3.83, 2.884, 3.961], [6.478, 8.477, 7.765], [7.302, 4.025, 9.982], [5.109, 10.636, 8.443], [10.704, 2.488, 0.317], [0.447, 0.469, 2.307], [5.411, 7.228, 5.714], [4.578, 3.985, 9.34], [9.669, 5.293, 11.118], [8.833, 8.083, 6.797], [9.2, 2.075, 9.068], [5.27, 5.373, 0.511], [10.476, 4.548, 2.721], [1.619, 9.707, 9.675], [0.382, 8.623, 0.907], [0.412, 8.732, 6.585], [1.708, 3.146, 6.641], [9.549, 10.266, 5.174], [6.99, 8.95, 4.974], [3.536, 8.292, 8.094], [2.473, 5.403, 7.994]], "Ti": [[0.177, 3.075, 9.8], [1.068, 4.814, 7.128]]}}, "run_times": ["melt and quench on the learned potential PET-MAD-S 1.6 (with VASP's single points, to correct its pressure), 6 runs (102 atoms): 7,479 to 16,207 s each on 4 vCPUs (AMD EPYC).", "r²SCAN+rVV10 relaxation in VASP, 6 runs (102 atoms): 434 to 2,435 s each on 16 vCPUs (AMD EPYC, Intel Xeon).", "r²SCAN response to a field in VASP, 4 runs (102 atoms): 2,244 to 3,577 s each on 16 vCPUs (AMD EPYC).", "r²SCAN response to a field in VASP (again, by damped steps, as the Born charges had missed their sum rule), 2 runs (102 atoms): 2,598 to 3,592 s each on 16 vCPUs (AMD EPYC, Intel Xeon).", "r²SCAN+rVV10 force constants in VASP, 4 runs (102 atoms): 838 to 1,470 s each on 16 vCPUs (AMD EPYC, Intel Xeon).", "r²SCAN+rVV10 elastic constants in VASP, 6 runs (102 atoms): 1,617 to 2,805 s each on 16 vCPUs (AMD EPYC, Intel Xeon).", "HSE06 levels in VASP, 4 runs (102 atoms): 234 to 455 s each on 16 vCPUs (AMD EPYC, Intel Xeon).", "r²SCAN optical spectrum in VASP, 4 runs (102 atoms): 856 to 1,177 s each on 16 vCPUs (AMD EPYC)."]}